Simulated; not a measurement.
{"material": "ZrO2 with Bi on 6.25% of the cation sites and compensating vacancies on 1.56% of the O sites, stress-free", "wanted": "its permittivity, stiffness and piezoelectric constants", "series": ["ZrO2 with 2 X on cation sites and 1 anion vacancy, in a cell of 32 formula units, stress-free: the element X changes", "Fluorite oxides with 2 Bi on cation sites and 1 anion vacancy, in a cell of 32 formula units, stress-free: the host changes", "ZrO2 with 2n Bi on cation sites and n anion vacancies, in a cell of 32 formula units, stress-free: the number n changes"], "method": "Plane-wave PAW DFT in our DFT code, at 0 K, in a neutral periodic cell of 32 formula units, Zr30Bi2O63, with a smooth cutoff centred at 570 eV (510 in HSE06). Structures were searched with the learned potential PET-MAD, and relaxed on the forces of r²SCAN+rVV10. The cations are in one fixed quasi-random arrangement. Vacancies and guest anions are on the lowest sites that a search of each stress-free phase found. The search for the tetragonal phase leans against forms in which Hf and Zr lose their eighth bond, so such a form can lie lower. The cell's edges are relaxed and its angles held, but for the monoclinic one. Values in r²SCAN, PBEsol, LDA and HSE06 are each relaxed again in that functional, on its own lattice. Gaps are between the last filled and the first empty level on four k-points that include Γ, after a search for lower electronic states. Optical permittivities and Born charges are by perturbation theory, on k-points that our DFT code refines. The ions' harmonic response, the stiffness and the Berry phases are by finite differences on the k-point (¼, ¼, ¼), and in HSE06 on those four points.", "definitions": "Permittivities are relative and at fixed strain, stiffnesses are at fixed field, and piezoelectric constants are the proper ones. All are those of one domain, with no part from moving walls, hopping defects or a change of phase. Axes 1, 2 and 3 are x, y and z, which lie along or near each cell's a, b and c. In the polar phase a is the long axis, and c points along the polarisation as counted from the fluorite structure. The tetragonal phase has a cell like the fluorite's, and its fourfold axis is that of its largest shift, which is usually a. d33f is along c, with the plane across it clamped. A mean is a third of the trace. The effective polar frequency is that at which one vibration with all the Born charges' strength would give the ions' part of the permittivity. The shifts are means along axis 3, for a field or a strain along it, and linearity is tested only there. Coordinations are Hoppe's effective ones.", "known_errors": ["Mean errors of r²SCAN+rVV10 against measurements at room temperature, with marks that were set beforehand: monoclinic and polar fluorites' static permittivity, 17% on 4 values (mark 25%); bulk yttria-stabilised zirconia's static permittivity, 21% on 4 values (mark 20%) and 44% on 1 change with doping, which misses; doped tetragonal and cubic films' static permittivity, 41% on 6 values (mark 25%), which misses; yttria-stabilised zirconia's optical permittivity, 9% on 1 value (mark 10%).", "For HfO2 and its alloys alone, the sizes were off by these amounts: static permittivity −31 to +145% (8 values).", "For ZrO2 and its alloys alone, the sizes were off by these amounts: static permittivity −11 to +27% (6 values); optical permittivity +9% (1 value).", "Laboratories differ by up to about half on these permittivities. Stiffnesses, piezoelectric constants, strained films and uncompensated vacancies weren't checked against measurements.", "Against denser k-meshes, in one or two doped cells, the semilocal permittivities, stiffnesses and e33 moved by 0.2% at most, and the shears' e by under 2%, but the one k-point splits tetragonal HfO2's two equal principal values by up to 6%.", "In 16 polar cells VASP, along our DFT code's patterns of shifts, differed on average by 2.9% in the ions' part of ε33, 3.7% in e33 and 0.6% in C33.", "In 3 doped hafnias, the standard deviation between two or three quasi-random arrangements was 0 to 2% in the monoclinic phase's mean static permittivity, 1 to 5% in the polar one's, 18 to 39% in the tetragonal one's and 7 to 43% in e33.", "In 5 doped zirconias, the standard deviation between two or three quasi-random arrangements was 0 to 1% in the monoclinic phase's mean static permittivity, 1 to 10% in the polar one's, 2 to 7% in the tetragonal one's and 3 to 32% in e33."], "doubts": ["Some of these results are doubtful; see the notes after them."], "phases": {"polar orthorhombic (Pca2₁)": {"mean_static_permittivity": {"r²SCAN+rVV10": 26.0, "r²SCAN": 26.9, "PBEsol": 27.4, "LDA": 25.6, "HSE06": 26.0}, "static_permittivity_11_22_33": {"r²SCAN+rVV10": [22.3, 27.2, 28.5], "r²SCAN": [22.9, 28.3, 29.4], "PBEsol": [23.6, 29.1, 29.4], "LDA": [22.2, 27.0, 27.5], "HSE06": [22.2, 27.2, 28.5]}, "mean_optical_permittivity": {"r²SCAN+rVV10": 5.15, "r²SCAN": 5.12, "PBEsol": 5.63, "LDA": 5.61, "HSE06": 4.76}, "e33_C_per_m2": {"r²SCAN+rVV10": -1.52, "r²SCAN": -1.36, "PBEsol": -1.44, "LDA": -1.65, "HSE06": -1.31}, "e31_C_per_m2": {"r²SCAN+rVV10": -1.78, "r²SCAN": -2.05, "PBEsol": -1.66, "LDA": -1.29, "HSE06": -2.15}, "e32_C_per_m2": {"r²SCAN+rVV10": -1.91, "r²SCAN": -1.9, "PBEsol": -1.8, "LDA": -1.74, "HSE06": -1.83}, "e15_C_per_m2": {"r²SCAN+rVV10": -0.31, "r²SCAN": -0.37, "PBEsol": -0.3, "LDA": -0.21, "HSE06": -0.4}, "e24_C_per_m2": {"r²SCAN+rVV10": 0.68, "r²SCAN": 0.67, "PBEsol": 0.73, "LDA": 0.74, "HSE06": 0.58}, "d33_pm_per_V": {"r²SCAN+rVV10": -2.2, "r²SCAN": -1.5, "PBEsol": -2.1, "LDA": -3.2, "HSE06": -1.3}, "d31_pm_per_V": {"r²SCAN+rVV10": -3.2, "r²SCAN": -4.8, "PBEsol": -3.0, "LDA": -1.1, "HSE06": -5.4}, "d32_pm_per_V": {"r²SCAN+rVV10": -3.5, "r²SCAN": -3.3, "PBEsol": -3.4, "LDA": -3.3, "HSE06": -2.8}, "d15_pm_per_V": {"r²SCAN+rVV10": -3.9, "r²SCAN": -5.0, "PBEsol": -4.0, "LDA": -2.5, "HSE06": -5.6}, "d24_pm_per_V": {"r²SCAN+rVV10": 8.2, "r²SCAN": 8.4, "PBEsol": 9.5, "LDA": 9.1, "HSE06": 6.9}, "d33f_pm_per_V": {"r²SCAN+rVV10": -4.34, "r²SCAN": -3.84, "PBEsol": -4.24, "LDA": -4.72, "HSE06": -3.57}, "C11_C22_C33_GPa": {"r²SCAN+rVV10": [342, 353, 352], "r²SCAN": [319, 352, 355], "PBEsol": [331, 342, 341], "LDA": [368, 360, 351], "HSE06": [313, 366, 369]}, "C23_C13_C12_GPa": {"r²SCAN+rVV10": [120, 104, 133], "r²SCAN": [120, 96, 122], "PBEsol": [119, 105, 132], "LDA": [126, 121, 152], "HSE06": [123, 92, 120]}, "C44_C55_C66_GPa": {"r²SCAN+rVV10": [83, 80, 110], "r²SCAN": [81, 73, 105], "PBEsol": [77, 74, 105], "LDA": [82, 83, 114], "HSE06": [84, 72, 106]}, "Hill_bulk_and_shear_moduli_GPa": {"r²SCAN+rVV10": [195, 99], "r²SCAN": [189, 96], "PBEsol": [192, 93], "LDA": [208, 100], "HSE06": [190, 98]}, "gap_eV": {"r²SCAN+rVV10": 2.87, "r²SCAN": 2.96, "PBEsol": 2.54, "LDA": 2.46, "HSE06": 3.77}, "lattice_constants_A": {"r²SCAN+rVV10": [5.303, 5.076, 5.115], "r²SCAN": [5.32, 5.089, 5.13], "PBEsol": [5.289, 5.067, 5.104], "LDA": [5.243, 5.032, 5.064], "HSE06": [5.303, 5.075, 5.116]}, "what_explains_them_in_r²SCAN+rVV10": {"volume_per_cation_site_A3": 34.42, "density_g_per_cm3": 6.275, "by_element": {"Bi": {"coordination": 6.1, "bond_A": 2.306, "bader_charge_e": 1.99, "mean_born_charge_e": 4.65, "shift_against_O_pm_per_MV_per_cm": 1.18, "shift_against_O_pm_per_percent_of_strain": -1.91}, "Zr": {"coordination": 6.6, "bond_A": 2.145, "bader_charge_e": 2.69, "mean_born_charge_e": 5.38, "shift_against_O_pm_per_MV_per_cm": 0.95, "shift_against_O_pm_per_percent_of_strain": -1.13}, "O": {"coordination": 3.3, "bond_A": 2.149, "bader_charge_e": -1.34, "mean_born_charge_e": -2.71}}, "largest_shear_stress_that_the_held_shape_leaves_GPa": 0.2, "anions'_mean_polar_shift_A": 0.275, "vacancies'_and_guest_anions'_sites": [{"what": "anion vacancy", "bonded_sites": ["Bi", "Zr", "Zr"], "nearest_dopant_A": 2.0}], "effective_polar_frequency_per_cm": 297, "ions'_part_of_the_permittivity_33": {"linear": 23.4, "between fields of ±1 MV/cm": 23.4}, "with_the_ions_clamped": {"e33_C_per_m2": 0.66, "C33_GPa": 406}, "ions'_part_of_e33_C_per_m2": {"linear": -2.18, "between strains of ±0.5%": -2.19}}}, "tetragonal (P4₂/nmc)": {"mean_static_permittivity": {"r²SCAN+rVV10": 46.8, "r²SCAN": 42.7, "PBEsol": 51.4, "LDA": 41.0, "HSE06": 37.6}, "static_permittivity's_principal_values": {"r²SCAN+rVV10": [20.9, 54.3, 65.3], "r²SCAN": [21.4, 51.1, 55.7], "PBEsol": [22.4, 58.2, 73.7], "LDA": [23.0, 46.7, 53.2], "HSE06": [21.6, 44.5, 46.8]}, "mean_optical_permittivity": {"r²SCAN+rVV10": 5.2, "r²SCAN": 5.14, "PBEsol": 5.7, "LDA": 5.71, "HSE06": 4.79}, "Hill_bulk_and_shear_moduli_GPa": {"r²SCAN+rVV10": [183, 67]}, "gap_eV": {"r²SCAN+rVV10": 3.63, "r²SCAN": 3.74, "PBEsol": 3.16, "LDA": 3.14, "HSE06": 4.58}, "lattice_constants_A": {"r²SCAN+rVV10": [5.223, 5.108, 5.105], "r²SCAN": [5.258, 5.124, 5.121], "PBEsol": [5.201, 5.096, 5.094], "LDA": [5.132, 5.059, 5.056], "HSE06": [5.238, 5.109, 5.106]}, "share_of_Hf_and_Zr_with_eight_bonds_of_those_that_vacancies_allow": {"r²SCAN+rVV10": 0.95, "r²SCAN": 0.72, "PBEsol": 0.95, "LDA": 0.99, "HSE06": 0.65}, "what_explains_them_in_r²SCAN+rVV10": {"volume_per_cation_site_A3": 34.05, "density_g_per_cm3": 6.344, "by_element": {"Bi": {"coordination": 5.9, "bond_A": 2.298, "bader_charge_e": 1.98, "mean_born_charge_e": 4.58, "shift_against_O_pm_per_MV_per_cm": 2.04}, "Zr": {"coordination": 6.6, "bond_A": 2.15, "bader_charge_e": 2.69, "mean_born_charge_e": 5.46, "shift_against_O_pm_per_MV_per_cm": 2.35}, "O": {"coordination": 3.3, "bond_A": 2.157, "bader_charge_e": -1.35, "mean_born_charge_e": -2.74}}, "largest_shear_stress_that_the_held_shape_leaves_GPa": 0.2, "anions'_mean_tetragonal_shift_along_a_b_c_A": [0.26, 0.05, 0.0], "vacancies'_and_guest_anions'_sites": [{"what": "anion vacancy", "bonded_sites": ["Bi", "Zr", "Zr", "Zr"], "nearest_dopant_A": 2.1}], "effective_polar_frequency_per_cm": 212, "ions'_part_of_the_permittivity_33": {"linear": 56.9, "between fields of ±1 MV/cm": 57.2}}}, "monoclinic (P2₁/c)": {"mean_static_permittivity": {"r²SCAN+rVV10": 20.8, "r²SCAN": 21.1, "PBEsol": 21.6, "LDA": 20.4, "HSE06": 20.3}, "static_permittivity's_principal_values": {"r²SCAN+rVV10": [17.2, 22.0, 23.2], "r²SCAN": [17.6, 22.3, 23.4], "PBEsol": [17.9, 22.7, 24.1], "LDA": [16.9, 21.4, 22.9], "HSE06": [17.3, 21.2, 22.3]}, "mean_optical_permittivity": {"r²SCAN+rVV10": 5.0, "r²SCAN": 4.95, "PBEsol": 5.43, "LDA": 5.43, "HSE06": 4.6}, "Hill_bulk_and_shear_moduli_GPa": {"r²SCAN+rVV10": [152, 88]}, "gap_eV": {"r²SCAN+rVV10": 2.78, "r²SCAN": 2.85, "PBEsol": 2.44, "LDA": 2.37, "HSE06": 3.64}, "lattice_constants_A": {"r²SCAN+rVV10": [5.295, 5.138, 5.268], "r²SCAN": [5.341, 5.167, 5.263], "PBEsol": [5.308, 5.142, 5.247], "LDA": [5.249, 5.097, 5.217], "HSE06": [5.34, 5.167, 5.235]}, "what_explains_them_in_r²SCAN+rVV10": {"angles_deg": [90.0, 90.0, 98.7], "volume_per_cation_site_A3": 35.41, "density_g_per_cm3": 6.1, "by_element": {"Bi": {"coordination": 6.0, "bond_A": 2.292, "bader_charge_e": 1.99, "mean_born_charge_e": 4.58, "shift_against_O_pm_per_MV_per_cm": 0.74}, "Zr": {"coordination": 6.7, "bond_A": 2.143, "bader_charge_e": 2.68, "mean_born_charge_e": 5.31, "shift_against_O_pm_per_MV_per_cm": 0.6}, "O": {"coordination": 3.4, "bond_A": 2.148, "bader_charge_e": -1.34, "mean_born_charge_e": -2.68}}, "vacancies'_and_guest_anions'_sites": [{"what": "anion vacancy", "bonded_sites": ["Bi", "Zr", "Zr"], "nearest_dopant_A": 2.1}], "effective_polar_frequency_per_cm": 336, "ions'_part_of_the_permittivity_33": {"linear": 16.9, "between fields of ±1 MV/cm": 16.9}}}}, "changes": {"from": "ZrO2, stress-free", "the polar phase's mean static permittivity": {"r²SCAN+rVV10": 1.0, "r²SCAN": 1.1, "PBEsol": 1.0, "LDA": 1.1, "HSE06": 1.2, "methods_agree_on_the_sign": "yes"}, "the polar phase's e33, in C/m²": {"r²SCAN+rVV10": 0.14, "r²SCAN": 0.12, "PBEsol": 0.12, "LDA": 0.13, "HSE06": 0.1, "methods_agree_on_the_sign": "yes"}, "the polar phase's d33 with its plane clamped, in pm/V": {"r²SCAN+rVV10": 0.09, "r²SCAN": 0.06, "PBEsol": 0.05, "LDA": 0.04, "HSE06": -0.01, "methods_agree_on_the_sign": "too close to tell"}, "the tetragonal phase's mean static permittivity": {"r²SCAN+rVV10": -1.9, "r²SCAN": -14.1, "PBEsol": -0.1, "LDA": 0.8, "HSE06": -14.7, "methods_agree_on_the_sign": "no"}, "the monoclinic phase's mean static permittivity": {"r²SCAN+rVV10": 1.0, "r²SCAN": 1.0, "PBEsol": 1.0, "LDA": 0.9, "HSE06": 1.1, "methods_agree_on_the_sign": "yes"}}, "r²SCAN+rVV10_structure_of_the_polar_phase": {"cell_A": [[10.606, 0.0, 0.0], [0.0, 10.152, 0.0], [0.0, 0.0, 10.23]], "fractional_positions": {"Bi": "0.9877 0.9998 0.9958; 0.7647 0.5005 0.7461", "Zr": "0.9843 0.9913 0.5011; 0.0190 0.7561 0.7483; 0.0183 0.7576 0.2486; 0.9868 0.4893 0.0013; 0.9868 0.4923 0.4971; 0.0157 0.2597 0.7503; 0.0159 0.2606 0.2530; 0.7633 0.9841 0.7469; 0.7654 0.9935 0.2539; 0.7392 0.7635 0.0169; 0.7347 0.7614 0.4946; 0.7667 0.4904 0.2506; 0.7318 0.2579 0.0016; 0.7340 0.2558 0.4998; 0.4860 0.9906 0.9975; 0.4830 0.9944 0.4968; 0.4991 0.7614 0.7400; 0.5140 0.7573 0.2478; 0.4860 0.4882 0.0035; 0.4861 0.4885 0.5032; 0.5133 0.2536 0.7516; 0.5158 0.2582 0.2515; 0.2612 0.9916 0.7508; 0.2662 0.9915 0.2487; 0.2376 0.7552 0.9994; 0.2332 0.7582 0.4974; 0.2667 0.4882 0.7499; 0.2678 0.4912 0.2526; 0.2355 0.2611 0.0038; 0.2342 0.2570 0.5000", "O": "0.8546 0.8369 0.8668; 0.8848 0.8524 0.6231; 0.8667 0.8588 0.3774; 0.8736 0.8447 0.1360; 0.9495 0.5861 0.8175; 0.8215 0.5936 0.5523; 0.9367 0.5875 0.3130; 0.8137 0.5849 0.0590; 0.8681 0.3467 0.8775; 0.8823 0.3610 0.6267; 0.8656 0.3560 0.3771; 0.8845 0.3584 0.1284; 0.9286 0.0871 0.7991; 0.8120 0.0855 0.5652; 0.9336 0.0918 0.3205; 0.8074 0.0948 0.0803; 0.6139 0.8610 0.8730; 0.6298 0.8908 0.6235; 0.6131 0.8918 0.3741; 0.6322 0.8985 0.1257; 0.5764 0.6519 0.5813; 0.6857 0.6624 0.3144; 0.5718 0.6560 0.0696; 0.6058 0.3769 0.8829; 0.6303 0.3835 0.6240; 0.6171 0.3951 0.3757; 0.6344 0.3923 0.1281; 0.6765 0.1423 0.8292; 0.5660 0.1552 0.5723; 0.6798 0.1589 0.3245; 0.5613 0.1581 0.0744; 0.3641 0.8557 0.8715; 0.3801 0.8588 0.6197; 0.3642 0.8556 0.3714; 0.3899 0.8562 0.1206; 0.4504 0.5887 0.8227; 0.3244 0.5954 0.5760; 0.4358 0.5916 0.3251; 0.3215 0.5910 0.0744; 0.3634 0.3569 0.8750; 0.3842 0.3547 0.6255; 0.3670 0.3568 0.3770; 0.3839 0.3548 0.1270; 0.4310 0.0859 0.8192; 0.3152 0.0914 0.5710; 0.4326 0.0914 0.3217; 0.3160 0.0874 0.0678; 0.1240 0.8834 0.8665; 0.1339 0.8944 0.6208; 0.1144 0.8932 0.3747; 0.1458 0.8815 0.1311; 0.1928 0.6546 0.8196; 0.0707 0.6575 0.5693; 0.1837 0.6562 0.3235; 0.0663 0.6598 0.0671; 0.1175 0.3909 0.8767; 0.1356 0.3937 0.6262; 0.1176 0.3933 0.3762; 0.1369 0.4018 0.1274; 0.1780 0.1549 0.8257; 0.0642 0.1630 0.5679; 0.1844 0.1586 0.3214; 0.0710 0.1768 0.0766"}}, "notes_on_the_results": {"doubts": ["In r²SCAN and HSE06 the tetragonal cell has distorted with the cell's own period, and only 65 to 72% of the Hf and Zr that could have eight bonds keep them. That can halve its permittivity. The other methods are in a less distorted form."]}, "run_times": ["one phase's search with PET-MAD, and its r²SCAN+rVV10 relaxations in our DFT code, 6 runs (95 atoms): 364 to 1,400 s each on 8 vCPUs (AMD EPYC).", "r²SCAN+rVV10 relaxations and responses to fields and strains, for 3 phases, in our DFT code (95 atoms): 3,174 s on 16 vCPUs (AMD EPYC).", "the phases relaxed again in r²SCAN, in our DFT code, with steps from PET-MAD (95 atoms): 307 s on 8 vCPUs (AMD EPYC).", "r²SCAN relaxations and responses to fields and strains, for 3 phases, in our DFT code (95 atoms): 1,438 s on 16 vCPUs (AMD EPYC).", "the phases relaxed again in PBEsol, in our DFT code, with steps from PET-MAD (95 atoms): 151 s on 8 vCPUs (AMD EPYC).", "PBEsol relaxations and responses to fields and strains, for 3 phases, in our DFT code (95 atoms): 1,198 s on 16 vCPUs (AMD EPYC).", "the phases relaxed again in LDA, in our DFT code, with steps from PET-MAD (95 atoms): 165 s on 8 vCPUs (AMD EPYC).", "LDA relaxations and responses to fields and strains, for 3 phases, in our DFT code (95 atoms): 952 s on 16 vCPUs (AMD EPYC).", "HSE06 relaxations and responses to fields and strains, for 3 phases, in our DFT code (95 atoms): 381 s on one H100."]}